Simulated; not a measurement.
{"formula": "SrCa2F7", "space_group": "Cm", "property": "magnetocrystalline anisotropy and orbital moments", "method": {"name": "r²SCAN with spin–orbit coupling, by second variation with a local stand-in for r²SCAN's exchange–correlation kernel in the spins' response", "program": "dft", "known_error": "Our tests hardly cover such a crystal, and so don't give its error."}, "notes": ["These values belong to the calculated collinear order, which may well not be the real one, and another order would have others.", "Orbital moments are means over a site's atoms, within atomic spheres, in second variation, and positive where parallel to the atom's spin.", "The finest k-mesh has 576 points, with 83 empty bands and a smearing of 0.05 eV.", "The anisotropy is for 0 K, and includes the dipolar energy. We haven't tested the orbital moments against measurements.", "An element's sites are numbered as they come in the structure.", "The remaining notes are on the crystal's structure and ground state.", "Where the moments lie on non-metals, the gap in r²SCAN can be far narrower than a hybrid functional's.", "r²SCAN can choose the wrong magnetic order, or give one to a crystal that really has none."], "caution": "Some of these results are doubtful; see the notes after them.", "structure": {"cell": {"a": 6.791, "b": 3.982, "c": 9.895, "beta": 93.66}, "sites": [["Sr", "2a", 0, 0, 0], ["Ca", "2a", 0.2844, 0, 0.3531], ["Ca", "2a", 0.639, 0, 0.6674], ["F", "2a", 0.2982, 0, 0.588], ["F", "2a", 0.3477, 0, 0.0906], ["F", "2a", 0.6182, 0, 0.4358], ["F", "2a", 0.6483, 0, 0.1765], ["F", "2a", 0.6585, 0, 0.9021], ["F", "2a", 0.9367, 0, 0.2814], ["F", "2a", 0.9794, 0, 0.7436]], "relaxed_in": "r²SCAN", "starting_structure": "a calculated one from the Alexandria database"}, "values": {"anisotropy_constant_MJ_per_m3": 0.022, "anisotropy_energy_meV_per_magnetic_atom": 0.019, "easy_axis": "[1 0 0.21]", "hard_axis": "[−0.35 0 1]", "direction_is_clear_of_the_known_error": false, "spin_magnetisation_T": 0.09, "orbital_moments_μB": {"spins along [1 0 0.21]": {"F4": 0.0, "F6": 0.0}, "spins along b": {"F4": 0.007, "F6": 0.002}}}, "ground_state": {"method": "r²SCAN", "program": "dft", "energy_above_hull_meV_per_atom": 63, "magnetic_order": "ferromagnetic", "kind_of_order_is_decided_in_this_method": false}, "notes_on_the_results": {"notes": ["These values may be far off, even in sign, since it is an insulator in which F's moment isn't that of a d shell.", "Spin–orbit coupling is added to the collinear state by second variation. In r²SCAN the spin moments within atomic spheres are F2 0.19, F4 0.60, F6 0.21 μB. Without spin–orbit coupling, and on a rough k-mesh, the gap is about 1.3 eV.", "The easiest direction comes out as [1 0 0.21]. Spins along b cost 0.0186 meV per magnetic atom more, and along [−0.35 0 1], the hardest, 0.0195. The barrier between the first two is K = 0.0223 MJ/m³. K is less than semilocal functionals usually miss by in an insulator, so which direction is easier isn't settled.", "In meV per magnetic atom, the energy along b less that along [1 0 0.21] is made of +0.0166 from spin–orbit coupling in second variation and +0.0020 from the dipolar fields of every atom's moment, an anion's too (without a sample's shape). Half the change in each element's spin–orbit energy is Sr −0.0003, Ca +0.0000, F +0.0171. That splits what two elements cause together equally between them, and would add up to the first part if second order were exact.", "The anisotropy field 2|K|/M would be 0.64 T and the hardness 1.92, but no field, magnetic hardness or energy product is given as a value, since K's sign isn't settled.", "The remaining notes are on the crystal's structure and ground state.", "The magnetic order is undecided, since the lowest states are too close to rank with confidence."]}, "run_times": {"this_property": ["r²SCAN single point with force-theorem magnetic anisotropy (10 atoms, 72 k-points, spin-polarised): 53 s on 4 vCPUs (AMD EPYC).", "r²SCAN single point with force-theorem magnetic anisotropy (10 atoms, 72 k-points, 576-point k-mesh for the non-self-consistent bands, spin-polarised): 61 s on 16 vCPUs (AMD EPYC).", "pymatgen, Ewald sums of magnetic dipoles: 1 s on 4 vCPUs (AMD EPYC).", "Together these used 20 vCPU-minutes."]}}